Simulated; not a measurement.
{"subject": "A step of wet etching: the Ge–Ge bond of Ge(GeH₃)(SiH₃)(OH)–GeH₃, attacked in water by peracetic acid, as an oxidant, with 3 further water molecules", "context": "The cluster is a free molecule that stands for one site of SiGe, with no lattice to hold it. The etchant is met in mixtures of HF, H₂O₂ and acetic acid. Clusters and etchants are crossed systematically, so this needn't be a workable etch, and one step's rate isn't a film's etch rate.", "cluster_smiles": "[OH][Ge:1]([SiH3])([GeH3])[GeH3:2]", "etchant_smiles": "[OH:3][O:4]C(C)=O", "numbered_atoms": "1 is the centre, 2 leaves it, and 3 or an atom like it attacks, and parts from 4. Protons on N, O, S and halogens are free to move, so the names are of the starting forms.", "total_charge": 0, "method": {"search": "A learned potential (OrbMol-v2), with a correction for the solvent that we fitted to DFT, searched at random for the complexes, intermediates and saddles, with protons passing directly or by way of the other molecules. It kept only paths on which the named etchant breaks the named bond, though a water may bind the centre too, and which leave the cluster's other bonds whole. So an attack by another of the molecules, on another bond or on a capping group may be faster. Most of that search ran on a quicker network that we taught to copy the potential, which then refined the lowest. A further search sought only a 1,2-shift, in which the oxidant's O binds one end of the bond, and the other end moves on to it as the oxidant splits. All structures are closed shells, so no path by way of radicals, or of the solid's own electrons and holes, was searched.", "structures_and_vibrations": "B3LYP-D4 in PySCF, in a C-PCM continuum of water with SMD's radii (but at least 2 Å for metals), then converged the lowest candidates, followed each saddle downhill to both its ends by relaxations in short steps, and gave the vibrations, by differences of its forces. Its basis is def2-SVP on H to F, and def2-TZVP on heavier atoms without the main groups' f functions, with diffuse functions on N, chalcogens and halogens. Every structure, vibration and energy here is from DFT or beyond. ", "energies": "Final energies are single points by PySCF, in the def2-TZVPD basis with density fitting, in SMD's continuum of water at 25 °C, with SMD18's radii for Br and I and at least 2 Å for each metal. Elements past Kr have def2's scalar-relativistic core potentials, and there is no other relativity, no spin–orbit coupling and no counterpoise correction. The second continuum is C-PCM, with 1.2 times the van der Waals radii (1.32 Å for H, and at least 2.4 Å for metals) and no surface tensions. The values in a vacuum are on the same structures. There most ions with two or more negative charges don't bind their last electrons, which only the basis holds in. CCSD(T) is a composite estimate of its basis limit in a vacuum, with ωB97M-V's solvation energy added: Hartree–Fock in quadruple zeta, MP2's correlation extrapolated from triple and quadruple zeta (both by PySCF), and Psi4's DLPNO-CCSD(T) less its local MP2 in triple zeta, with its normal cut-offs, but for a tight one on pairs and looser ones on triples. The bases are jun-cc-pV(n+d)Z for H, B to F and Al to Cl, cc-pwCVnZ for the d block, and aug-cc-pwCVnZ less its highest diffuse shell for the heavier p block, with core potentials from Cu on. The d block's outer cores and the heavier p block's d shells are correlated, and other cores are frozen. On 14 small reactions of ours, the local approximation was 0.014 eV (0.6% of their mean size) from canonical CCSD(T) on average, and at most 0.04 eV (3%), and bound every complex a little too weakly.", "charges_and_bond_orders": "Charges, Wiberg's bond orders (both in intrinsic atomic orbitals) and frontier levels are ωB97M-V's in SMD. Atoms are numbered by their lines in that point's own structure, and angles are in degrees.", "free_energies": "A free energy adds to each method's energy the zero-point and thermal terms of a rigid rotor and harmonic oscillator, with Grimme's free-rotor entropy for soft modes, at 1 mol/L. Each state is the lowest arrangement that was found for it, with no symmetry number or entropy of conformers, so values are for one bond. Changes of conformer and of hydrogen bonds, the moves of protons away from an intermediate's centre or within the reactants' and products' complexes, and a metal's uptake of water are all taken to be fast.", "barriers_and_rates": "The barrier is the largest rise in free energy along the path, from the separate reactants, their complex, or any intermediate that is reached before that rise's top. B3LYP-D4, with estimated thermal terms, judges which minima off the path are so reached. But where such a minimum seemed deep enough to raise the barrier, and its way in lay within about 30 kJ/mol of that top, ωB97M-V at 25 °C settles it for all methods. Every method's barrier is along the path that is lowest by ωB97M-V, which needn't be its own lowest. Rates are Eyring's, with no tunnelling or recrossing. The continuum is that of pure water at 25 °C at every temperature, which is a rough stand-in for a hot or concentrated bath, and its own entropy is counted in the energy. Bringing molecules together costs a gas's entropy here, so a barrier from the separate reactants probably grows too fast with temperature, by roughly 15 kJ/mol in 100 K, and these rates give no reliable activation energy."}, "known_errors": "These calculations missed their check against measurements, in every method. On 31 measured rates of molecules in water, ωB97M-V's barriers are 13 kJ/mol (17%) off on average, which is over a hundredfold in rate. It orders 49 of 53 clearly different pairs of molecules' rates rightly, but its differences are about as far off as the measured ones are large. Against 19 etch rates of Si, Ge and their compounds, each taken as one site's barrier, it's 27 kJ/mol (30%) off, and orders only 16 of 21 clear pairs rightly, so it doesn't predict selectivities. Its 22 activation energies are 30 kJ/mol (51%) too low on average. No molecule tested an oxidation, fluoride's attack on Si, or any bond of Si or Ge but Si–O, and nothing tested HfO₂, ZrO₂, a low-k film or any III–V compound but AlN. For bonds of Ge, ωB97M-V rightly makes SiGe slower than Si in TMAH, but with a barrier 40 kJ/mol (46%) too high. That of Ge in H₂O₂ is 57 (83%) too high, which wrongly makes it slower than Si there, though it really etches far faster. In our oxidations by peroxides, ωB97M-V is on average 14 kJ/mol (about 12% of the barrier) above CCSD(T) at 100 highest saddles whose O–O is over 1.7 Å, by up to 49, but on average level with it at 292 shorter ones. So a barrier with a long O–O is probably too high, and its choice between two mechanisms with unlike O–O lengths is unreliable. The products' complex is the lowest oxidised form that was found, which may lie further steps beyond the last saddle. In our own tests, three new searches in place of the one, with an earlier and less thorough way of following them up, moved 102 barriers by 4 kJ/mol (6%) on average, 13 of them by over 10, and by at most 26. Converging and vibrating the structures again in a triple-zeta basis on every atom moved 21 smaller cases' barriers by 1.2 kJ/mol (1.4%) on average, and by at most 4. The forces leave out the grid's response. Adding it, on a finer grid, moved 34 structures' free energies by 0.3 kJ/mol on average (0.4% of a typical barrier), and by at most 3.", "separate_reactants": {"about": "The zero of every level is the cluster alone at 1 mol/L, and the etchant together with its waters at 1 mol/L, each in the continuum.", "cluster": {"centre": "Ge2", "centre's_charge": 0.42, "centre's_neighbours": [{"atoms": "Ge2–Ge5", "group": "GeH₃, which leaves", "length_ang": 2.449, "bond_order": 0.95, "charge": 0.26}, {"atoms": "Ge2–O1", "group": "OH", "length_ang": 1.852, "bond_order": 0.73, "charge": -0.89, "hydrogen_bonds_accepted": 0, "angle_from_the_leaving_atom": 108}, {"atoms": "Ge2–Si3", "group": "SiH₃", "length_ang": 2.396, "bond_order": 0.97, "charge": 0.44, "angle_from_the_leaving_atom": 114}, {"atoms": "Ge2–Ge4", "group": "GeH₃", "length_ang": 2.449, "bond_order": 0.95, "charge": 0.26, "angle_from_the_leaving_atom": 112}], "highest_filled_eV": -8.984, "lowest_empty_eV": 0.911}, "etchant_with_its_waters": {"molecules": "C₂H₄O₃ + 3 H₂O", "highest_filled_eV": -11.032}}, "mechanism": "oxidation in one step", "lowest_path_found": [{"point": "the reactants' complex", "molecules": "Ge₃SiH₁₀O + C₂H₄O₃ + 3 H₂O", "free_energy_at_25_C_kJ_per_mol": {"ωB97M-V": 18.0, "PBE0-D3(BJ)": 14.6, "r²SCAN-D4": 16.0, "LC-ωPBE-D3(BJ)": 16.8, "ωB97M-V in C-PCM": 28.7}, "energy_without_thermal_terms_by_ωB97M-V_kJ_per_mol": -44.8, "centre": "Ge2", "centre's_charge": 0.38, "centre's_neighbours": [{"atoms": "Ge2–Ge5", "group": "GeH₃, which leaves", "length_ang": 2.446, "bond_order": 0.96, "charge": 0.28}, {"atoms": "Ge2–O1", "group": "OH", "length_ang": 1.865, "bond_order": 0.69, "charge": -0.79, "hydrogen_bonds_accepted": 2, "angle_from_the_leaving_atom": 104}, {"atoms": "Ge2–Si3", "group": "SiH₃", "length_ang": 2.395, "bond_order": 0.98, "charge": 0.45, "angle_from_the_leaving_atom": 115}, {"atoms": "Ge2–Ge4", "group": "GeH₃", "length_ang": 2.448, "bond_order": 0.96, "charge": 0.27, "angle_from_the_leaving_atom": 114}]}, {"point": "saddle 1", "what": "Between the two ends of its descents, Ge2–O6 forms, Ge5–O6 forms, Ge2–Ge5 breaks, O6–O7 breaks and H14 moves from O1 to O10.", "unstable_mode_per_cm": "483i", "that_mode_mostly_changes": ["O6–O7", "Ge5–O6", "Ge2–O6"], "free_energy_at_25_C_kJ_per_mol": {"ωB97M-V": 119.6, "PBE0-D3(BJ)": 107.1, "r²SCAN-D4": 79.4, "LC-ωPBE-D3(BJ)": 140.3, "ωB97M-V in C-PCM": 126.6}, "energy_without_thermal_terms_by_ωB97M-V_kJ_per_mol": 59.2, "centre": "Ge2", "centre's_charge": 0.49, "centre's_neighbours": [{"atoms": "Ge2–Ge5", "group": "GeH₃(O), which leaves", "length_ang": 2.549, "bond_order": 0.75, "charge": 0.32}, {"atoms": "Ge2–O1", "group": "OH₂", "length_ang": 1.952, "bond_order": 0.54, "charge": -0.68, "hydrogen_bonds_accepted": 0, "angle_from_the_leaving_atom": 129}, {"atoms": "Ge2–Si3", "group": "SiH₃", "length_ang": 2.398, "bond_order": 0.96, "charge": 0.45, "angle_from_the_leaving_atom": 116}, {"atoms": "Ge2–Ge4", "group": "GeH₃", "length_ang": 2.488, "bond_order": 0.89, "charge": 0.2, "angle_from_the_leaving_atom": 100}, {"atoms": "Ge2–O6", "group": "O(Ge)(O)", "length_ang": 2.129, "bond_order": 0.36, "charge": -0.53, "hydrogen_bonds_accepted": 1, "angle_from_the_leaving_atom": 63}], "other_changing_bonds": [{"atoms": "Ge5–O6", "length_ang": 2.475, "bond_order": 0.19}, {"atoms": "O6–O7", "length_ang": 1.644, "bond_order": 0.72}, {"atoms": "O10–H14", "length_ang": 1.548, "bond_order": 0.16}]}, {"point": "the products' complex", "molecules": "Ge₃SiH₁₀O₂ + C₂H₄O₂ + 3 H₂O", "free_energy_at_25_C_kJ_per_mol": {"ωB97M-V": -361.5, "PBE0-D3(BJ)": -340.6, "r²SCAN-D4": -345.7, "LC-ωPBE-D3(BJ)": -362.2, "ωB97M-V in C-PCM": -348.5}, "energy_without_thermal_terms_by_ωB97M-V_kJ_per_mol": -420.4, "centre": "Ge2", "centre's_charge": 0.84, "centre's_neighbours": [{"atoms": "Ge2–Ge5", "group": "GeH₃(O), which leaves", "length_ang": 3.255, "bond_order": 0, "charge": 0.8}, {"atoms": "Ge2–O1", "group": "OH", "length_ang": 1.829, "bond_order": 0.74, "charge": -0.85, "hydrogen_bonds_accepted": 1}, {"atoms": "Ge2–Si3", "group": "SiH₃", "length_ang": 2.4, "bond_order": 0.94, "charge": 0.43}, {"atoms": "Ge2–Ge4", "group": "GeH₃", "length_ang": 2.444, "bond_order": 0.94, "charge": 0.27}, {"atoms": "Ge2–O6", "group": "O(Ge)", "length_ang": 1.85, "bond_order": 0.68, "charge": -0.87, "hydrogen_bonds_accepted": 2}], "imaginary_modes_counted_as_real_per_cm": ["9i"]}], "barrier": {"at_25_C_kJ_per_mol": {"ωB97M-V": 119.6, "PBE0-D3(BJ)": 107.1, "r²SCAN-D4": 79.4, "LC-ωPBE-D3(BJ)": 140.3, "ωB97M-V in C-PCM": 126.6}, "range_over_the_methods_kJ_per_mol": 60.9, "that_range_as_percent_of_ωB97M-V's_barrier": 51, "by_ωB97M-V_it_runs": "from the separate reactants to saddle 1", "its_parts_by_ωB97M-V_kJ_per_mol": {"energy_in_a_vacuum": 44.2, "the_continuum": 14.9, "zero_point_energy": 2.6, "thermal_enthalpy": -0.7, "minus_T_times_entropy": 58.6}, "the_same_rise_by_the_structures'_B3LYP-D4_kJ_per_mol": 99.1}, "rates": [{"celsius": 25, "barrier_by_ωB97M-V_kJ_per_mol": 119.6, "log10_of_the_rate_per_second_with_1_mol_per_L_of_etchant": {"ωB97M-V": -8.2, "PBE0-D3(BJ)": -6.0, "r²SCAN-D4": -1.1, "LC-ωPBE-D3(BJ)": -11.8, "ωB97M-V in C-PCM": -9.4}, "log10_of_the_dilute_rate_constant_from_the_separate_reactants_by_ωB97M-V_L_per_mol_s": -8.2}, {"celsius": 80, "barrier_by_ωB97M-V_kJ_per_mol": 130.7, "log10_of_the_rate_per_second_with_1_mol_per_L_of_etchant": {"ωB97M-V": -6.5, "PBE0-D3(BJ)": -4.6, "r²SCAN-D4": -0.5, "LC-ωPBE-D3(BJ)": -9.5, "ωB97M-V in C-PCM": -7.5}}], "rival_saddles": [{"between_the_same_states_as": "saddle 1", "point": "saddle 2", "what": "Between the two ends of its descents, Ge2–O6 forms, Ge2–O10 forms, Ge5–O6 forms, Ge2–Ge5 breaks and O6–O7 breaks.", "unstable_mode_per_cm": "527i", "that_mode_mostly_changes": ["O6–O7", "Ge5–O6", "Ge2–O6"], "free_energy_at_25_C_kJ_per_mol": {"ωB97M-V": 131.6, "PBE0-D3(BJ)": 114.2, "r²SCAN-D4": 74.0, "LC-ωPBE-D3(BJ)": 157.1, "ωB97M-V in C-PCM": 134.4}, "energy_without_thermal_terms_by_ωB97M-V_kJ_per_mol": 72.2, "centre": "Ge2", "centre's_charge": 0.47, "centre's_neighbours": [{"atoms": "Ge2–Ge5", "group": "GeH₃(O), which leaves", "length_ang": 2.61, "bond_order": 0.68, "charge": 0.34}, {"atoms": "Ge2–O1", "group": "OH", "length_ang": 1.892, "bond_order": 0.63, "charge": -0.85, "hydrogen_bonds_accepted": 1, "angle_from_the_leaving_atom": 94}, {"atoms": "Ge2–Si3", "group": "SiH₃", "length_ang": 2.399, "bond_order": 0.95, "charge": 0.45, "angle_from_the_leaving_atom": 104}, {"atoms": "Ge2–Ge4", "group": "GeH₃", "length_ang": 2.439, "bond_order": 0.96, "charge": 0.3, "angle_from_the_leaving_atom": 129}, {"atoms": "Ge2–O6", "group": "OH(Ge)(O)", "length_ang": 2.289, "bond_order": 0.27, "charge": -0.42, "hydrogen_bonds_accepted": 0, "angle_from_the_leaving_atom": 59}], "other_changing_bonds": [{"atoms": "Ge5–O6", "length_ang": 2.439, "bond_order": 0.22}, {"atoms": "O6–O7", "length_ang": 1.741, "bond_order": 0.63}]}], "net_reaction": {"about": "That bond's reaction with the neutral reagent, between separate molecules in the continuum with no explicit water, each at 1 mol/L but for water, which is pure. The path's own products may differ from these, as by taking up water. Against eight measured equilibria, ωB97M-V's net reactions are 28 kJ/mol (109%) too favourable for the four in which HF replaces a borate's OH, and 6 (47%) off on average for the rest.", "smiles": "CC(=O)OO + [OH][Ge]([SiH3])([GeH3])[GeH3] >> CC(=O)O + [OH][Ge]([SiH3])([GeH3])[O][GeH3]", "free_energy_at_25_C_kJ_per_mol": {"ωB97M-V": -365.5, "PBE0-D3(BJ)": -345.4, "r²SCAN-D4": -349.2, "LC-ωPBE-D3(BJ)": -364.1, "CCSD(T)": -368.3, "ωB97M-V in C-PCM": -358.7}, "energy_without_thermal_terms_by_ωB97M-V_kJ_per_mol": -371.2}, "starts_in_the_search": 13307, "doubts": ["Some of these results are doubtful; see the notes after them."], "series": ["Ge(OH)–GeH₃, with SiH₃ or GeH₃ on the centre, in which what changes is the number of GeH₃ groups on the centre", "Ge(GeH₃)(SiH₃)(OH)–GeH₃ with each etchant"], "structures_ang": {"the separate cluster": ["O 1.794 0.904 -0.881", "Ge 0.295 0.098 -0.149", "Si 0.774 -2.224 -0.500", "Ge 0.192 0.731 2.215", "Ge -1.657 0.904 -1.389", "H 1.744 1.869 -0.801", "H 2.038 -2.598 0.186", "H -0.338 -3.040 0.052", "H 0.911 -2.511 -1.952", "H 1.467 0.281 2.959", "H 0.060 2.263 2.347", "H -1.031 0.071 2.883", "H -1.790 2.432 -1.224", "H -2.940 0.237 -0.854", "H -1.519 0.582 -2.892"], "the reactants' complex": ["O 0.073 0.641 -0.486", "Ge -1.385 -0.418 -0.968", "Si -0.999 -0.718 -3.314", "Ge -1.214 -2.457 0.374", "Ge -3.334 0.954 -0.423", "O 2.449 -0.246 -0.911", "O 2.348 -1.533 -0.296", "C 2.577 -1.518 1.039", "C 2.565 -2.913 1.586", "O 2.777 -0.503 1.673", "O -0.279 3.298 -1.020", "O 0.381 1.120 2.139", "O 0.418 3.823 1.601", "H 0.110 0.780 0.501", "H 0.283 -1.435 -3.529", "H -0.937 0.603 -3.992", "H -2.108 -1.515 -3.898", "H -0.304 -3.497 -0.307", "H -0.629 -2.102 1.754", "H -2.615 -3.074 0.565", "H -4.636 0.208 -0.777", "H -3.336 1.274 1.086", "H -3.287 2.281 -1.209", "H 0.178 3.732 0.645", "H 3.603 -3.185 1.837", "H 2.162 -3.634 0.865", "H 1.971 -2.922 2.510", "H -1.231 3.413 -1.162", "H -0.161 2.319 -0.923", "H 0.493 2.097 2.052", "H 1.280 0.748 2.175", "H 1.285 4.257 1.604", "H 1.501 0.120 -0.793"], "saddle 1": ["O -0.768 1.019 0.723", "Ge -1.130 -0.114 -0.825", "Si -1.343 1.490 -2.594", "Ge -3.332 -0.874 0.048", "Ge -0.102 -2.361 -1.452", "O 0.989 -0.181 -1.026", "O 2.242 0.866 -1.213", "C 2.369 1.797 -0.313", "C 3.565 2.686 -0.539", "O 1.608 1.969 0.648", "O -1.351 -0.027 2.997", "O -0.206 -2.402 2.470", "O 1.971 -1.178 1.362", "H 0.195 1.343 0.727", "H -2.730 2.006 -2.724", "H -0.943 0.853 -3.876", "H -0.427 2.624 -2.307", "H -4.099 0.258 0.770", "H -4.196 -1.361 -1.138", "H -3.180 -2.055 1.032", "H -1.406 -3.209 -1.468", "H 0.867 -3.036 -0.470", "H 0.475 -2.376 -2.880", "H -1.000 0.621 1.638", "H 4.131 2.403 -1.435", "H 4.213 2.622 0.349", "H 3.213 3.726 -0.629", "H -2.313 -0.105 3.089", "H -1.016 -0.957 2.870", "H -0.683 -2.822 1.738", "H 0.605 -2.010 2.054", "H 2.162 -0.379 1.875", "H 1.619 -0.837 0.501"], "the products' complex": ["O 1.116 -0.371 2.206", "Ge -0.038 0.159 0.889", "Si -0.720 2.377 1.503", "Ge -1.621 -1.636 0.390", "Ge 2.696 1.128 -0.589", "O 1.084 0.249 -0.580", "O -0.341 0.601 -2.738", "C -1.544 1.037 -2.400", "C -2.457 1.265 -3.570", "O -1.867 1.227 -1.231", "O 1.616 -2.408 -1.166", "O -0.039 -0.154 4.688", "O 1.927 -2.920 1.529", "H 1.423 -1.298 2.043", "H -2.193 2.403 1.666", "H -0.081 2.761 2.787", "H -0.307 3.329 0.444", "H -1.540 -1.995 -1.103", "H -1.275 -2.876 1.236", "H -3.046 -1.168 0.735", "H 3.768 0.083 -0.252", "H 2.823 1.673 -2.017", "H 2.600 2.235 0.471", "H 1.237 -3.540 1.809", "H -2.594 0.316 -4.112", "H -3.427 1.646 -3.232", "H -1.991 1.977 -4.268", "H 0.797 -2.797 -1.509", "H 1.406 -1.451 -1.048", "H 0.399 -0.236 3.806", "H 0.156 0.751 4.972", "H 1.802 -2.828 0.552", "H 0.228 0.463 -1.909"], "saddle 2": ["O 1.198 2.643 0.688", "Ge 0.401 1.214 -0.261", "Si 0.386 1.936 -2.549", "Ge -1.660 1.143 1.042", "Ge 2.490 -0.340 -0.084", "O 0.254 -1.008 -0.792", "O -0.862 -2.108 -1.551", "C -1.766 -1.469 -2.257", "C -2.755 -2.425 -2.895", "O -1.839 -0.254 -2.387", "O 1.121 -0.817 3.425", "O 1.649 1.851 3.233", "O -0.288 -2.091 1.505", "H 2.048 2.912 0.302", "H 0.724 0.821 -3.462", "H -0.928 2.523 -2.909", "H 1.423 2.995 -2.689", "H -2.554 -0.029 0.608", "H -1.332 1.014 2.540", "H -2.411 2.472 0.812", "H 2.509 -1.681 0.660", "H 3.363 0.667 0.707", "H 3.041 -0.491 -1.512", "H 0.040 -1.434 0.119", "H -3.706 -2.336 -2.345", "H -2.416 -3.468 -2.862", "H -2.925 -2.111 -3.935", "H 1.994 -1.233 3.488", "H 1.307 0.154 3.329", "H 1.032 2.346 3.792", "H 1.482 2.180 2.310", "H 0.206 -1.596 2.213", "H -1.227 -1.980 1.718"]}, "notes_on_the_results": {"doubts": ["By r²SCAN-D4, saddle 2 is lower than saddle 1, so its own lowest path would cross that one."]}, "run_times": ["search by a learned potential (OrbMol-v2) plus a model of solvation, 3 runs (33 atoms): 326 to 865 s each on 32 vCPUs (AMD EPYC, Intel Xeon).", "convergence of saddles, with the descents to their ends, by B3LYP-D4 in C-PCM water, in PySCF, 3 runs (33 atoms): 1,738 to 2,337 s each on 16 vCPUs (AMD EPYC, Intel Xeon).", "relaxation of the lowest candidates by B3LYP-D4 in C-PCM water, in PySCF, 2 runs (33 atoms): 783 to 927 s each on 16 vCPUs (AMD EPYC, Intel Xeon).", "vibrations by B3LYP-D4 in C-PCM water, in PySCF, 5 runs (33 atoms): 1,318 to 1,811 s each on 32 vCPUs (AMD EPYC).", "def2-TZVPD single points in PySCF, in four functionals in SMD water, and in ωB97M-V also in C-PCM and a vacuum, 5 runs (33 atoms): 1,251 to 1,671 s each on 8 vCPUs (AMD EPYC, Intel Xeon).", "search by a learned potential (OrbMol-v2) plus a model of solvation, 4 runs (15 to 18 atoms): 117 to 634 s each on 16 vCPUs (AMD EPYC, Intel Xeon).", "relaxation of the lowest candidates by B3LYP-D4 in C-PCM water, in PySCF, 2 runs (15 to 16 atoms): 194 to 316 s each on 8 vCPUs (AMD EPYC).", "vibrations by B3LYP-D4 in C-PCM water, in PySCF, 3 runs (15 to 18 atoms): 209 to 334 s each on 16 vCPUs (AMD EPYC, Intel Xeon).", "relaxation of the lowest candidates by B3LYP-D4 in C-PCM water, in PySCF, 3 runs (8 to 18 atoms): 30 to 246 s each on 4 vCPUs (AMD EPYC).", "search by a learned potential (OrbMol-v2) plus a model of solvation, 2 runs (8 to 9 atoms): 22 to 279 s each on 4 vCPUs (AMD EPYC).", "vibrations by B3LYP-D4 in C-PCM water, in PySCF, 2 runs (8 to 9 atoms): 50 to 58 s each on 4 vCPUs (AMD EPYC).", "def2-TZVPD single points in PySCF, in four functionals in SMD water, and in ωB97M-V also in C-PCM and a vacuum, 5 runs (8 to 18 atoms): 44 to 325 s each on 4 vCPUs (AMD EPYC)."]}